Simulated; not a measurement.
{"formula": "CuTiPSe5", "space_group": "P-1", "property": "point defect", "of": {"defect": "Mg on Cu's site", "site": ["Cu", "2i", 0.0355, 0.3471, 0.3714]}, "method": {"name": "r²SCAN+rVV10 supercell at one k-point, searched from several starting structures in PBEsol, corrected for its size, and set against HSE06's band edges", "program": "VASP 6.6.1, with our DFT code for the band edges and the permittivity, and pydefect 0.10.1 for the correction"}, "notes": ["Charges from +1 to −1 were calculated, in a supercell of 96 atoms whose images lie 11.4 Å apart. There, at one mean-value k-point, away from Γ, VASP relaxed eleven defect structures with PBEsol, and then, with r²SCAN+rVV10, the best at each charge that the defect held. A relaxation stops, often at its first step in the second functional, once it is predicted to gain under 4 meV more in the first or 8 meV in the second, and that gain is counted. One that runs out of steps may have up to 50 meV left. The size correction (after Kumagai and Oba) uses a static permittivity of 6.7 to 19.0 by axis, from our DFT code's perturbation theory with r²SCAN. That functional gives this crystal a direct gap of only 0.40 eV, so the permittivity is a rough one, from a coarse k-mesh that avoids the points of high symmetry. Of two sites it is on the one that is lowest at a charge of +1, by 0.27 eV in PBEsol. Its other charges were started only there, and on another site its levels may differ.", "The remaining notes are on the crystal's structure and ground state.", "r²SCAN+rVV10 puts Cu's and Ag's filled d levels too high, so such a compound's gap is typically 0.6 to 1.1 eV too narrow, and can close."], "caution": "Some of these results are doubtful; see the notes after them.", "values": {"host_band_gap_eV": 0.93, "stable_charges": [1, 0], "transition_levels": [{"charges": "+1/0", "above_valence_band_eV": 0.44, "below_conduction_band_eV": 0.49}], "formation_energy_with_fermi_level_at_valence_band_top_eV": {"+1": 0.8, "0": 1.24, "-1": 2.92}, "formation_energy_with_fermi_level_in_mid_gap_eV": 1.24, "growth_for_these_energies": {"favours_the_defect": "most", "chemical_potentials_from_elements_at_0_K_eV": {"Mg": -3.36, "Cu": -0.57}, "in_equilibrium_with": ["solid TiSe₂ from the Materials Project", "solid Mg₂P₂Se₆ from the Materials Project"]}, "unpaired_electrons": {"+1": 0, "0": 1}, "capture_of_a_carrier": {"charge_before": 1, "captures": "electron", "zero_phonon_line_eV": 0.49, "relaxation_energy_eV": 0.16, "mean_phonon_energy_meV": 21, "huang_rhys_factor": 7.5, "classical_barrier_to_nonradiative_capture_eV": 0.17, "emission_peak_if_radiative_eV": 0.33, "emission_width_at_300_K_eV": 0.22}}, "structure": {"cell": {"a": 7.29, "b": 7.202, "c": 15.276, "alpha": 78.32, "beta": 89.96, "gamma": 76.75}, "sites": [["Cu", "2i", 0.0355, 0.3471, 0.3714], ["Cu", "2i", 0.447, 0.732, 0.8628], ["Ti", "2i", 0.2256, 0.4997, 0.4998], ["Ti", "2i", 0.2727, 0.5028, 0.9999], ["P", "2i", 0.0649, 0.2148, 0.1554], ["P", "2i", 0.4636, 0.6578, 0.6478], ["Se", "2i", 0.0088, 0.4596, 0.8848], ["Se", "2i", 0.0616, 0.2289, 0.529], ["Se", "2i", 0.0925, 0.0806, 0.2943], ["Se", "2i", 0.1534, 0.8667, 0.9257], ["Se", "2i", 0.2516, 0.5549, 0.3283], ["Se", "2i", 0.275, 0.4438, 0.6717], ["Se", "2i", 0.3191, 0.1395, 0.0716], ["Se", "2i", 0.4122, 0.8996, 0.7113], ["Se", "2i", 0.4393, 0.7597, 0.4997], ["Se", "2i", 0.4754, 0.612, 0.1003]], "relaxed_in": "r²SCAN+rVV10", "starting_structure": "a guess, made by putting other elements into another crystal's structure, and relaxing or resizing it with learned potentials"}, "ground_state": {"method": "r²SCAN+rVV10", "program": "our DFT code", "energy_above_hull_meV_per_atom": 0, "magnetic_order": "none"}, "notes_on_the_results": {"notes": ["Aligned by the mean electrostatic potential, HSE06's valence-band top lies 0.24 eV below r²SCAN+rVV10's, and its conduction-band bottom 0.32 eV above r²SCAN+rVV10's, whose gap is 0.37 eV with the supercell's settings. Unless it is said below, a deep level stays put while those edges move, so its depth changes by that edge's shift.", "At a charge of +1, it has 4 Se at 2.51 to 2.63 Å, where Cu had 4 Se at 2.38 to 2.42 Å, and lies 0.5 Å off the site. At a charge of 0, with one unpaired electron and 80% of the atoms' spin on two Ti, it has 4 Se at 2.51 to 2.59 Å, where Cu had 4 Se at 2.38 to 2.42 Å, and lies 0.5 Å off the site.", "At a charge of +1 the defect can capture an electron from the conduction-band bottom, which frees 0.49 eV. The atoms then move, by 2.1 amu^½ Å in mass-weighted distance, and give 0.16 eV to phonons, so the emission peaks at 0.33 eV. Of that relaxation, 0.03 eV is the correction for the cell's size, mostly for the ions' polarisation beyond it. The motion and its forces are only those within the cell. By the forces that set off that motion, the phonons' mean energy is 21 meV, and so the Huang–Rhys factor is 7.5. That makes the band 0.14 eV wide at half its height in the cold, and 0.22 eV at 300 K. The two states' parabolas cross 0.17 eV up, which is the classical barrier to capture without light. Any error in HSE06's gap passes into these energies. Stiff modes rule the phonons' mean energy, so the Huang–Rhys factor is a lower bound. In our tests in GaN, this method's emission peaks were 0.15 to 0.9 eV too low.", "At a charge of −1 the extra electrons spread widely from each of the search's usual starting structures that settled in PBEsol, whose conduction band lies too low. A DX centre isn't ruled out.", "At a charge of −1, where it isn't stable, the last carriers may be the band's own, which only so small a cell holds near the defect. Only the nearest neighbours are listed, so longer bonds may be left out."], "on_the_method": {"known_error": "Twenty donors' levels were 0.15 eV from measured ones on average, but the seven deeper than 0.1 eV were 0.4 off and the worst 1.4; formation energies were 0.5 eV off for Schottky and Frenkel pairs, nearly all in halides, and a like calculation of neutral oxygen vacancies was 0.8 eV off."}}, "run_times": {"this_property": ["Our DFT code, r²SCAN single point, 2 runs (32 atoms): 12 s (16 k-points) and 31 s (60 k-points) on 16 vCPUs (AMD EPYC).", "Our DFT code, r²SCAN single point with band energies, 3 runs (32 atoms): from 21 s (24 k-points, bands at 4 k-points) to 87 s (36 k-points, bands at 134 k-points) on 16 vCPUs, summing to 2.4 min.", "Our DFT code, HSE06 single point with band energies (32 atoms, 12 k-points, bands at 2 k-points): 5.8 min on 32 vCPUs (Intel Xeon).", "Our DFT code, HSE06 single point (32 atoms, 12 k-points): 4.2 min on 32 vCPUs (Intel Xeon).", "Our DFT code, r²SCAN DFPT permittivity and Born charges with their ground state (32 atoms, 12 k-points): 32 min on 16 vCPUs (AMD EPYC).", "Our DFT code, r²SCAN DFPT Γ-point phonons with their ground state (32 atoms, 12 k-points): 2.6 min on 16 vCPUs (AMD EPYC).", "pydefect, finite-size charge corrections, 17 runs: 2 to 5 s each on 4 vCPUs, summing to 41 s.", "Its runs, timed or not, include those on the perfect crystal, and any on an element, but not those behind its hull of competing phases."]}}